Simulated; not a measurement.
{"formula": "Ni5(TeO3)4Br2", "space_group": "C2/c", "property": "band gap", "method": {"name": "HSE06, without phonons or spin–orbit coupling, but for the values that name the coupling", "program": "dft", "known_error": "In our tests on 44 magnetic insulators of 3d metals, HSE06 missed the measured gap, mostly an edge of absorption, by 0.7 eV on average, and was usually too wide."}, "notes": ["Excitations within a partly filled d shell can absorb light far below this gap.", "That is with the moments along c, and is only an estimate, since a magnet's band edges may be other states in the two methods.", "Coordinates of k are in the reciprocal axes of the conventional cell.", "The remaining notes are on the crystal's structure and ground state.", "r²SCAN+U+rVV10 can choose the wrong magnetic order, or give one to a crystal that really has none."], "values": {"band_gap_eV": 3.94, "gap_type": "indirect", "valence_top_at": "Γ", "conduction_bottom_at": "zone-boundary point k = (0, 0, 0.5)", "least_direct_gap_eV": 3.98, "least_direct_gap_at": "Γ", "band_gap_with_spin_orbit_eV": 3.91, "sizes_of_the_largest_moments_within_atomic_spheres_μB": {"Ni": 1.71}}, "structure": {"cell": {"a": 20.033, "b": 5.234, "c": 16.198, "beta": 124.44}, "sites": [["Ni", "4e", 0, 0.2455, 0.25], ["Ni", "8f", 0.0095, 0.2184, 0.6225], ["Ni", "8f", 0.0859, 0.2152, 0.4701], ["Te", "8f", 0.1225, 0.3182, 0.1361], ["Te", "8f", 0.1449, 0.2853, 0.8794], ["Br", "8f", 0.2382, 0.3002, 0.5994], ["O", "8f", 0.0398, 0.1681, 0.1443], ["O", "8f", 0.0631, 0.4958, 0.3687], ["O", "8f", 0.0686, 0.379, 0.5685], ["O", "8f", 0.0753, 0.007, 0.8538], ["O", "8f", 0.0914, 0.1454, 0.017], ["O", "8f", 0.113, 0.3362, 0.7495]], "relaxed_in": "r²SCAN+U+rVV10 (U = 2.4 eV on Ni)", "starting_structure": "a measured one from the Crystallography Open Database"}, "ground_state": {"method": "r²SCAN+U+rVV10", "program": "dft", "energy_above_hull_meV_per_atom": 5, "band_gap_eV": 3.04, "band_gap_with_spin_orbit_eV": 3.01, "magnetic_order": "antiferromagnetic"}, "notes_on_the_results": {"notes": ["At their nearest, the two edges' k-points lie 0.24 Å⁻¹ apart.", "The gap with spin–orbit coupling is HSE06's, less the 0.03 eV that the coupling takes from the gap in r²SCAN+U+rVV10 on this structure."]}, "run_times": {"this_property": ["HSE06 single point with band energies (46 atoms, 10 k-points, bands at 4 k-points, spin-polarised): 4.5 min on 32 vCPUs (Intel Xeon)."]}}